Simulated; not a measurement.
{"formula": "C32H28CuN4O8", "space_group": "P-1", "property": "refractive index and optical absorption", "method": {"name": "r²SCAN+rVV10 by independent particles, moved to HSE06's gap, without excitons, local fields, phonons or spin–orbit coupling", "program": "dft", "known_error": "We have no test on magnets, and in our tests on 54 other crystals with direct gaps over 1.2 eV, it missed the refractive index measured below the gap by 3% on average."}, "notes": ["In a magnet one shift for all transitions is crude, and those within an ion's own shell, which colour many such crystals, are missing. Local fields, which are strong in a molecule or a molecular ion, would lower the index most along its bonds, and can halve the birefringence, though they hardly changed a carbonate's.", "The onsets share the error of HSE06's gap. In our tests on nine magnetic oxides of copper, HSE06's gap was always wider than the measured one, by 1.4 eV on average.", "Coordinates of k are in the reciprocal axes of the conventional cell.", "The remaining notes are on the crystal's structure and ground state.", "Without a U, the gap in r²SCAN+rVV10 of a compound with moments on an open d shell can be several times too narrow.", "r²SCAN+rVV10 can choose the wrong magnetic order, or give one to a crystal that really has none."], "caution": "The crystal's structure or ground state is in some doubt; see the notes after the results.", "values": {"refractive_index_at_long_wavelengths": 2.08, "electronic_permittivity": 4.31, "refractive_index_at_589_nm": 2.64, "refractive_index_at_589_nm_by_polarisation": {"at 26° from b": 1.6, "nearly perpendicular to the ab plane": 2.99, "at 31° from a": 3.07}, "birefringence_at_long_wavelengths": 0.723, "birefringence_at_589_nm": 1.468, "abbe_number": null, "onset_of_direct_absorption_at_1_per_μm_eV": 2.47, "onset_above_band_gap_eV": 0.38, "onset_of_direct_absorption_at_10_per_μm_eV": 2.51, "direct_absorption_at_589_nm_per_μm": 0, "efficiency_of_an_ideal_solar_cell_0.5_μm_thick_by_direct_absorption_percent": 11.2}, "structure": {"cell": {"a": 6.333, "b": 8.375, "c": 12.777, "alpha": 86.66, "beta": 89.1, "gamma": 84.16}, "sites": [["N", "2i", 0.1557, 0.9052, 0.1301], ["N", "2i", 0.2413, 0.9076, 0.912], ["H", "2i", -0.0231, 0.4593, 0.877], ["H", "2i", 0.0699, 0.3838, 0.2957], ["H", "2i", 0.0747, 0.427, 0.689], ["H", "2i", 0.1012, 0.6397, 0.876], ["H", "2i", 0.1239, 0.1891, 0.4317], ["H", "2i", 0.208, 0.4564, 0.4941], ["H", "2i", 0.2077, 0.6052, 0.6862], ["H", "2i", 0.2226, 0.8277, 0.3876], ["H", "2i", 0.2902, 0.2935, 0.1389], ["H", "2i", 0.383, 0.1047, 0.468], ["H", "2i", 0.395, 0.3902, 0.3979], ["H", "2i", 0.4637, 0.3669, 0.5315], ["H", "2i", 0.4488, 0.2892, 0.7292], ["H", "2i", 0.497, 0.1686, 0.3105], ["Cu", "1a", 0, 0, 0], ["C", "2i", 0.0837, 0.9138, 0.2312], ["C", "2i", 0.0794, 0.5435, 0.7227], ["C", "2i", 0.1093, 0.007, 0.7381], ["C", "2i", 0.1012, 0.5248, 0.8402], ["C", "2i", 0.171, 0.0185, 0.6247], ["C", "2i", 0.2385, 0.8344, 0.3032], ["C", "2i", 0.2565, 0.1988, 0.4836], ["C", "2i", 0.257, 0.9211, 0.8049], ["C", "2i", 0.3061, 0.3098, 0.9337], ["C", "2i", 0.3345, 0.3629, 0.4767], ["C", "2i", 0.3503, 0.8177, 0.136], ["C", "2i", 0.4048, 0.7758, 0.2441], ["C", "2i", 0.4255, 0.8207, 0.9453], ["C", "2i", 0.4426, 0.2242, 0.1433], ["C", "2i", 0.4534, 0.8391, 0.77], ["C", "2i", 0.4788, 0.778, 0.0496], ["O", "2i", 0.1479, 0.2712, 0.9797], ["O", "2i", 0.1822, 0.1712, 0.5907], ["O", "2i", 0.2138, 0.9048, 0.5707], ["O", "2i", 0.3058, 0.4359, 0.865]], "relaxed_in": "r²SCAN+rVV10", "starting_structure": "a measured one from the Crystallography Open Database"}, "ground_state": {"method": "r²SCAN+rVV10", "program": "dft", "energy_above_hull_meV_per_atom": 224, "magnetic_order": "ferromagnetic", "kind_of_order_is_decided_in_this_method": false}, "notes_on_the_results": {"notes": ["Every transition is moved up by 0.55 eV, which makes the least direct gap 2.28 eV, as in HSE06. The band gap in HSE06 is 2.10 eV, and without phonons nothing is absorbed between the two.", "The transition across r²SCAN+rVV10's least direct gap, at the zone-boundary point k = (0.5, 0.5, 0.5), is forbidden or nearly so: its Kane energy 2|p|²/m is under 0.01 eV. The first transition at that point whose mean Kane energy is 1 eV or more lies 0.28 eV higher.", "Some polarisation reaches 1 per μm at 2.46 eV, and at 2.88 eV all of them do, a spread of 0.42 eV. The first polarisation lies at 27° from a and the last at 47° from b, 77° apart.", "Up to 9 eV, the mean ε₂, smoothed by 0.1 eV, has 6 peaks, of which the lowest in energy and the most prominent are 19 at 2.7 eV, 1.5 at 3.9 eV, 1.7 at 5.5 eV and 2.8 at 7.4 eV.", "The mean index rises by 2.8252 from 656 to 486 nm, for an Abbe number of 0.6, which doesn't count, since the crystal absorbs at or near those wavelengths.", "Sunlight (AM1.5G) offers 12.5 mA/cm² above the band gap of 2.10 eV, of which a film 500 nm thick on a mirror, with no reflection at its front, absorbs 6.8 by direct transitions. With only the radiative loss of a perfect absorber with that gap, a film's efficiency would be 11.2%.", "The remaining notes are on the crystal's structure and ground state.", "Its volume ends 5% smaller than in the measured structure from which it began. The calculation leaves out thermal and zero-point expansion.", "The magnetic order is undecided, since the lowest states are too close to rank with confidence."]}, "run_times": {"this_property": ["HSE06 single point with band energies, 2 runs (73 atoms, 16 k-points, bands at 4 k-points, spin-polarised): 1.8 to 3.6 min each on 32 vCPUs (Intel Xeon).", "PBEsol+U single point, 2 runs (73 atoms, 4 k-points, spin-polarised): 17 to 19 s each on 4 vCPUs (AMD EPYC).", "PBEsol+U search for the lowest filling of the orbitals (73 atoms, 4 k-points, spin-polarised, light settings): 24 s on 4 vCPUs (AMD EPYC).", "r²SCAN+rVV10 single point with independent-particle optics (73 atoms, 72 k-points, 290 bands, k·p interpolation between the k-points, spin-polarised): 5.8 min on 16 vCPUs (Intel Xeon).", "r²SCAN+rVV10 single point with independent-particle optics (73 atoms, 72 k-points, 1 k-point for the optics, 93 empty bands, spin-polarised): 3.8 min on 16 vCPUs (Intel Xeon).", "Together these used 5.5 vCPU-hours."]}}